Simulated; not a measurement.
{"material": "amorphous B₄₈C₁₈H₁₈Si₁₆ at 1.914 g/cm³", "family": "covalent amorphous films", "design": {"base": "B", "second": "H", "second_percent": 18, "third": "Si", "third_percent": 16, "fourth": "C", "fourth_percent": 18, "packing": 81}, "nominal_atomic_percent": {"B": 48.0, "C": 18.0, "H": 18.0, "Si": 16.0}, "method": "One cell of this glass, which learned potentials quenched from the melt and DFT then relaxed. One cell's values scatter about the glass's. Springs hindered gas molecules from forming while it was hot, and where there is Si they also hinder any O from bonding to C or H. The density is an input. So fast a quench leaves far more dangling bonds than a real film has, and the composition may really crystallise or unmix. VASP then calculated the cells in r²SCAN+rVV10 at one k-point, without spin. A cell counts as relaxed if no force is over 0.15 eV/Å. A learned potential proposes how the ions follow a strain or a field, and directions in which it slides are pinned. That can leave one cell's modulus a fifth too high. The moduli are Voigt's averages, an upper bound. Neighbours are counted within 0.4 Å of the sum of their covalent radii but not across four-membered rings, and their means are over the atoms other than hydrogen. The mean bond length averages each kind of bond's median, and leaves out bonds to hydrogen. The formation energy is from the elements' crystals and molecules, whose runs had their own cutoff and k-meshes, with no correction. The electrons' responses are plain r²SCAN's. The spectrum is of independent electrons on a finer mesh, with the empty bands raised by HSE06's shift. The index is at 633 nm, from ε∞ in a finite field, with that spectrum's dispersion. A defect's absorption can pull a cell's index below √ε∞.", "check_against_measurements": {"summary": "Against measurements on deposited films, at their measured densities, this method's mean error, and its root-mean-square error in a change, were: Young's modulus 15% high and 31% (9 cases, and 4 with no value); index 31% high and 76% (10 cases, and 7 with no value); dielectric constant κ 4% low and 23% (13 cases, and 1 with no value). Over amorphous materials of all sorts, they were 1% high and 2% for 50 bond lengths, and 1% high and 13% for 53 coordination numbers. The index did no better than predicting no change. No formation energy or thermal conductivity was compared.", "properties": {"Young's modulus": {"bar": "missed, with an error in a change of 31%, against a bar of 22% and 143% for predicting no change", "least_change_taken_as_resolved": "37%"}, "dielectric constant κ": {"bar": "missed, with an error in a change of 23%, against a bar of 15% and 40% for predicting no change", "least_change_taken_as_resolved": "27%"}, "mean bond length": {"bar": "missed, with an error in a change of 2.7% among films, against a bar of 2% and 22% for predicting no change", "least_change_taken_as_resolved": "4%"}, "mean coordination number": {"bar": "missed, with an error in a change of 13% (15% among films), against a bar of 10% and 69% for predicting no change", "least_change_taken_as_resolved": "17%"}}, "failed": {"refractive index": "an error in a change of 76%, against a bar of 3.5% and 18% for predicting no change"}}, "atoms_in_the_cell": {"B": 54, "C": 20, "H": 20, "Si": 18}, "density_g_per_cm3": 1.914, "mean_coordination": 4.652, "mean_bond_length_angstrom": 1.82, "formation_energy_ev_per_atom": 0.216, "pressure_gpa": -1.752, "failures": ["It gave no elastic constants. The learned potential, which proposes the ions' moves, kept sliding into other minima."], "structure_from_the_learned_potential": {"cubic_cell_side_angstrom": 10.54, "positions_angstrom": {"B": [[9.094, 8.309, 6.551], [6.537, 5.395, 0.01], [7.437, 8.745, 7.034], [7.591, 7.832, 5.502], [8.558, 5.244, 9.91], [7.691, 4.133, 0.571], [3.215, 2.379, 3.262], [10.076, 6.875, 1.358], [1.399, 4.624, 3.889], [3.218, 6.848, 7.679], [7.125, 0.026, 6.578], [7.846, 5.801, 3.051], [1.152, 2.726, 2.254], [9.884, 1.043, 9.264], [1.944, 7.059, 2.132], [8.608, 7.311, 2.611], [2.588, 7.123, 10.372], [7.547, 6.646, 10.519], [0.197, 7.287, 4.46], [10.395, 4.987, 1.688], [9.214, 6.875, 10.187], [3.716, 1.075, 0.347], [9.922, 9.775, 5.915], [4.069, 0.886, 3.784], [8.417, 7.699, 0.929], [7.913, 10.033, 3.672], [8.467, 8.413, 3.874], [5.607, 0.912, 2.596], [8.498, 0.439, 5.234], [1.513, 0.449, 3.683], [1.128, 3.057, 4.64], [1.537, 6.223, 4.635], [9.381, 4.198, 0.509], [9.573, 9.818, 4.157], [8.739, 1.725, 1.86], [4.703, 2.474, 0.66], [2.169, 1.484, 0.399], [6.88, 4.967, 1.872], [7.13, 6.775, 1.741], [3.273, 2.341, 9.719], [8.627, 4.279, 2.196], [8.16, 1.172, 9.132], [8.927, 10.215, 8.941], [6.526, 1.5, 7.383], [6.247, 9.152, 5.873], [8.704, 9.869, 7.252], [0.877, 9.252, 9.723], [0.755, 8.685, 2.654], [10.491, 5.557, 4.476], [10.242, 5.566, 0.02], [4.129, 1.536, 1.982], [6.803, 8.814, 4.267], [9.602, 5.908, 2.953], [6.68, 10.481, 4.842]], "C": [[1.573, 2.018, 3.561], [2.886, 10.435, 4.292], [8.728, 2.83, 2.854], [3.273, 1.882, 8.166], [2.998, 6.39, 1.207], [5.646, 4.717, 9.436], [1.427, 8.146, 0.052], [0.277, 10.11, 3.073], [6.936, 1.836, 8.825], [1.609, 7.615, 3.593], [1.183, 4.286, 2.272], [3.205, 6.679, 9.032], [0.908, 1.819, 0.998], [0.837, 7.828, 1.372], [5.83, 2.734, 6.561], [5.611, 0.902, 4.126], [9.716, 8.387, 5.001], [4.032, 3.288, 1.972], [10.175, 10.183, 10.1], [2.72, 3.82, 9.978]], "H": [[7.026, 8.18, 8.006], [6.048, 7.418, 1.954], [0.656, 5.527, 9.867], [9.548, 4.373, 7.115], [0.715, 2.791, 5.731], [8.459, 4.914, 8.777], [1.391, 9.515, 8.67], [9.634, 7.497, 7.229], [2.834, 0.162, 5.365], [5.116, 8.909, 6.162], [2.22, 1.766, 7.876], [10.53, 1.417, 8.328], [3.756, 0.918, 7.988], [6.21, 5.023, 8.539], [1.742, 3.957, 9.498], [9.586, 7.521, 9.269], [6.397, 3.628, 6.855], [4.056, 6.545, 1.437], [0.492, 10.12, 6.174], [4.107, 0.047, 10.435]], "Si": [[3.874, 4.899, 8.908], [3.116, 8.599, 4.233], [6.301, 3.03, 10.076], [8.547, 2.495, 4.673], [2.709, 4.512, 1.196], [6.17, 2.594, 4.697], [10.29, 0.395, 1.441], [5.418, 4.087, 2.991], [9.175, 4.53, 5.685], [3.154, 6.789, 5.758], [7.373, 0.296, 1.919], [7.347, 5.878, 5.06], [5.022, 5.772, 4.647], [5.235, 7.843, 3.522], [8.289, 9.558, 0.197], [9.871, 2.38, 0.166], [4.037, 3.238, 7.051], [3.222, 3.869, 4.749]]}}, "structure_relaxed_by_dft": {"cubic_cell_side_angstrom": 10.54, "positions_angstrom": {"B": [[9.095, 8.339, 6.522], [6.402, 5.424, 0.365], [7.425, 8.819, 6.971], [7.678, 7.895, 5.408], [8.928, 5.088, 9.796], [7.766, 4.243, 0.518], [3.275, 2.433, 3.238], [10.071, 6.816, 1.346], [1.334, 4.608, 3.958], [3.274, 6.855, 7.681], [7.142, 0.075, 6.53], [7.808, 5.787, 3.098], [1.213, 2.707, 2.369], [9.813, 1.068, 9.324], [1.881, 7.069, 2.139], [8.551, 7.282, 2.492], [2.601, 7.177, 10.384], [7.753, 6.205, 10.44], [0.107, 7.233, 4.433], [10.428, 4.982, 1.773], [9.308, 6.752, 10.121], [3.885, 1.177, 0.147], [9.912, 9.782, 5.837], [4.07, 0.836, 3.604], [8.385, 7.573, 0.804], [7.93, 10.092, 3.582], [8.446, 8.445, 3.724], [5.495, 0.789, 2.492], [8.524, 0.454, 5.182], [1.523, 0.439, 3.74], [0.989, 3.049, 4.704], [1.517, 6.206, 4.668], [9.459, 4.137, 0.586], [9.574, 9.833, 4.08], [8.709, 1.664, 1.975], [4.845, 2.478, 0.87], [2.391, 1.335, 0.663], [6.806, 4.938, 1.951], [7.015, 6.683, 1.714], [3.197, 2.39, 9.676], [8.66, 4.307, 2.272], [8.08, 1.196, 9.129], [8.916, 10.213, 8.909], [6.504, 1.54, 7.376], [6.261, 9.224, 5.791], [8.728, 9.925, 7.19], [0.863, 9.288, 9.711], [0.738, 8.636, 2.642], [10.455, 5.521, 4.567], [10.389, 5.503, 0.096], [3.992, 1.391, 1.918], [6.803, 8.883, 4.169], [9.542, 5.858, 2.981], [6.691, 0.007, 4.749]], "C": [[1.528, 1.993, 3.704], [2.896, 10.409, 4.269], [8.674, 2.822, 2.899], [3.187, 1.95, 8.134], [2.976, 6.441, 1.235], [5.595, 4.837, 9.637], [1.421, 8.191, 0.014], [0.322, 10.089, 3.067], [6.861, 1.885, 8.848], [1.538, 7.566, 3.613], [1.208, 4.265, 2.332], [3.19, 6.734, 9.038], [1.051, 1.769, 1.084], [0.788, 7.829, 1.334], [5.799, 2.778, 6.556], [5.647, 0.991, 4.043], [9.605, 8.345, 4.939], [4.012, 3.379, 1.97], [10.12, 10.152, 10.132], [2.686, 3.852, 9.978]], "H": [[7.002, 8.278, 7.953], [6.004, 7.439, 1.859], [0.888, 5.521, 10.081], [9.475, 4.267, 7.132], [0.514, 2.797, 5.779], [8.786, 4.63, 8.717], [1.326, 9.608, 8.644], [9.672, 7.553, 7.199], [2.942, 0.18, 5.331], [5.126, 8.948, 6.057], [2.117, 1.927, 7.86], [0.027, 1.414, 8.444], [3.59, 0.953, 7.927], [6.218, 5.11, 8.766], [1.74, 4.009, 9.441], [9.622, 7.451, 9.214], [6.378, 3.664, 6.875], [4.038, 6.534, 1.506], [0.514, 10.036, 6.079], [4.373, 0.184, 10.242]], "Si": [[3.866, 4.934, 8.955], [3.079, 8.576, 4.257], [6.346, 3.093, 10.171], [8.539, 2.493, 4.715], [2.692, 4.544, 1.212], [6.096, 2.644, 4.68], [10.364, 0.356, 1.425], [5.348, 4.125, 3.044], [9.098, 4.559, 5.73], [3.13, 6.759, 5.771], [7.277, 0.273, 1.763], [7.316, 5.927, 5.102], [5.014, 5.837, 4.65], [5.218, 7.873, 3.492], [8.249, 9.458, 0.108], [10.083, 2.374, 0.193], [4.009, 3.296, 7.07], [3.035, 3.708, 4.804]]}}, "run_times": ["melt and quenches on learned NEPs in LAMMPS, and an anneal on PET-MAD-S 1.6, 6 runs (112 to 116 atoms): 5,929 to 6,456 s each on 4 vCPUs (AMD EPYC).", "r²SCAN+rVV10 relaxation in VASP, 6 runs (112 to 116 atoms): 610 to 1,330 s each on 16 vCPUs (AMD EPYC, Intel Xeon).", "r²SCAN response to a field in VASP, 3 runs (112 to 115 atoms): 837 to 1,378 s each on 16 vCPUs (AMD EPYC, Intel Xeon).", "r²SCAN+rVV10 force constants in VASP, 3 runs (112 to 115 atoms): 604 to 968 s each on 16 vCPUs (AMD EPYC).", "r²SCAN+rVV10 elastic constants in VASP, 5 runs (112 to 116 atoms): 807 to 1,616 s each on 16 vCPUs (AMD EPYC, Intel Xeon).", "HSE06 levels in VASP, 4 runs (112 to 115 atoms): 61 to 101 s each on 16 vCPUs (AMD EPYC, Intel Xeon).", "r²SCAN optical spectrum in VASP, 4 runs (112 to 115 atoms): 247 to 548 s each on 16 vCPUs (AMD EPYC, Intel Xeon).", "r²SCAN response to a field in VASP, with no result: 61 s on 16 vCPUs (AMD EPYC).", "r²SCAN+rVV10 elastic constants in VASP, with no result: 292 s on 16 vCPUs (Intel Xeon)."]}